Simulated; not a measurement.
{"property": "core-level binding energies and their shifts (XPS)", "surface": "Ru(0001), with a quarter layer of O in hcp hollows (2×2)", "species": "Cl2 (chlorine), after a reaction on the surface. It is split into 2 × Cl (bonded to the surface's Ru). Within the adsorbate 1 Cl–Cl bond opened.", "structure_from": "r²SCAN+rVV10 in our DFT code relaxed it, after a search with a learned potential. That search was for the whole adsorbate and met this product on the way, so other products may lie lower, and the barrier to it wasn't calculated. In that functional it lies at -4.58 eV from the clean slab and the free adsorbate.", "series": ["Core levels of the products of the adsorption of the halogens on Ru(0001), with a quarter layer of O in hcp hollows (2×2), changing the halogen", "Core levels of the products of the adsorption of chlorinating gases on Ru(0001), with a quarter layer of O in hcp hollows (2×2), changing the gas", "Core levels of the products of the adsorption of Cl2 on metals with adsorbed O, changing the metal, with its usual cover of O", "Core levels of the products of the adsorption of Cl2 on the metals, nitrides and oxides that meet in selective deposition, changing the surface", "Core levels of the products of the adsorption of Cl2 on Ru(0001), changing how the surface is ended"], "slab": "The slab was cut from the bulk crystal, with 4 atomic layers. The lowest 2 are held at the bulk's places. Here its cell has 64 Ru, 4 O and 2 Cl in all, on 1.01 nm², which makes 0.99 of the added species per nm².", "definition": "A binding energy is the energy that takes one electron out of that atom's core shell, with the other electrons relaxed and the nuclei held, as in the main line of an X-ray photoelectron spectrum (XPS). It counts from the Fermi level. For a shift from a gas, the clean face's work function is added. A shift is this line less the other, so that a positive one is a higher binding energy. Its initial-state part is the change in the depth of the shell's Kohn–Sham level without a hole, and its final-state part is the rest, which is negative where the hole is better screened. Satellites, multiplets and vibrations are left out.", "method": "Plane-wave PAW DFT in VASP 6.6.1, in r²SCAN, RPBE and PBEsol, all on that one structure, with a cutoff of 450 eV, real-space projectors, Gaussian smearing of 0.15 eV, a shifted 3×3 mesh, and the Coulomb kernel cut off across the vacuum. The PAW files are Ru, O and Cl_GW. Each energy is the difference of two self-consistent total energies, with and without the hole (ΔSCF). The hole is spherical and has no spin, and the rest of the core is frozen. The runs have no spin. The electron goes to the Fermi level. Our own classical correction, for a charge and its mirror image with the calculated dipole, takes out the repulsion of the hole's periodic images. Charges are Bader's, from critic2, and count the hole's own. They're only a rough guide to a shift, since a hole makes its atom's basin swell, and the border between two atoms of one element moves easily. So a species' gain of Bader electrons overstates what the hole draws from the slab, most of all where its atom is bonded to the surface. A bond here is a distance within about 0.4 Å of the sum of two covalent radii.", "scale": "The calculation gives only differences, so each functional is made to match one measured line of each element, which no shift depends on: Cl 2p3/2 at 207.39 eV in HCl gas (as given by Beach, 1985); Ru 3d5/2 at 280 eV from the Fermi level in ruthenium (as given by the X-Ray Data Booklet).", "known_errors": "Our lab check was on faces of metals, clean and with atoms or small molecules. r²SCAN missed 19 measured shifts of the substrate's own top atoms by 0.07 eV on average, or 20% of their mean size (RPBE by 0.06 eV and PBEsol by 0.06 eV), and by 0.1 at most, and had the right sign in 15 of the 15 of 0.2 eV or more. It missed 34 binding energies by 0.20 eV on average, or 0.05% (RPBE by 0.26 eV and PBEsol by 0.27 eV), and by 0.7 at most. In a change of those from one species or surface to another it missed by 0.29 eV, or 23% of the changes' mean size. That met our own marks. On the molecules by which we chose the PAW files, r²SCAN's shifts differed on average from those of all-electron PySCF, whose whole core relaxes, by 0.09 eV for Cl (3%; 7 molecules; 0.03 eV in the final-state part alone) and 0.34 eV for Ru (5%; 3 molecules; 0.07 eV in the final-state part alone). In tests on Al, Cu or Ru, a line moved by 0.02 eV on average and 0.07 at most with the holes twice as far apart, at the same coverage (6 holes, in PBEsol); by 0.01 eV on average and 0.02 at most with a finer k-mesh (6 holes, in PBEsol); by 0.04 eV on average and 0.14 at most with a cutoff of 600 eV and exact projectors (6 holes, in r²SCAN). At the top of a tall species the holes' distance moved one by 0.11 eV. No thicker slab of a metal was tested. No shift of a surface species from a free molecule was checked against measurements, and such a one also has the error of the face's vacuum level. The lines are for this coverage, and include the field of the species in the other cells. In three PBEsol tests outside metals, a quarter of the coverage moved a line by 0.14 to 0.37 eV, or 14 to 27% of the species' change to the vacuum level. A line also depends on its structure: bonds 0.02 Å shorter moved one molecule's Hf 4f by 0.22 eV.", "substrate": {"about": "Its own lines are of a hole in a supercell of 96 atoms of the bulk crystal, at the slab's calculated lattice. The scales' crystals have lattices of their own, so even a pure metal's line can differ a little from the one that sets its scale.", "binding_energy_eV": {"Ru 3d5/2": {"r²SCAN": 279.99, "RPBE": 280.0, "PBEsol": 279.99}}, "clean_face's_work_function_eV": {"r²SCAN": 5.21, "RPBE": 5.02, "PBEsol": 5.3}, "work_function_with_the_species_in_r²SCAN_eV": 5.18}, "lines": [{"line": "Cl 2p3/2", "atom": "Cl1", "which_is": "Cl, bonded to 3 Ru of the surface", "atoms_like_it_with_itself": 2, "bond_lengths_ang": {"surface Ru": [2.44, 2.51, 2.51]}, "height_over_the_clean_face's_outermost_heavy_atom_ang": 0.8, "binding_energy_eV": {"r²SCAN": 198.5, "RPBE": 198.59, "PBEsol": 198.66}, "shifts": [{"from": "free Cl2's Cl bonded to Cl", "eV": {"r²SCAN": -4.21, "RPBE": -4.22, "PBEsol": -3.95}, "initial-state_part_in_r²SCAN_eV": -0.29, "final-state_part_in_r²SCAN_eV": -3.92}], "in_r²SCAN": {"bader_charge_without_and_with_the_hole_e": [-0.41, 0.0], "species'_gain_of_bader_electrons_with_the_hole": 0.6, "range_of_the_like_atoms'_initial-state_shifts_from_this_one_eV": [0.0, 0.17], "correction_for_the_hole's_images_already_included_eV": -0.01}}, {"line": "Ru 3d5/2", "atom": "Ru2", "which_is": "surface Ru bonded to O and 9 Ru, and to Cl of the species", "atoms_like_it_with_itself": 5, "bond_lengths_ang": {"O": [2.02], "Ru": "2.59 to 2.83", "species Cl": [2.47]}, "height_over_the_clean_face's_outermost_heavy_atom_ang": -1.1, "binding_energy_eV": {"r²SCAN": 280.23, "RPBE": 280.21, "PBEsol": 280.22}, "shifts": [{"from": "the substrate's own line", "eV": {"r²SCAN": 0.23, "RPBE": 0.21, "PBEsol": 0.22}, "initial-state_part_in_r²SCAN_eV": 0.28, "final-state_part_in_r²SCAN_eV": -0.05}], "in_r²SCAN": {"bader_charge_without_and_with_the_hole_e": [0.33, 0.01], "range_of_the_like_atoms'_initial-state_shifts_from_this_one_eV": [-0.09, 0.0], "correction_for_the_hole's_images_already_included_eV": 0.0}}, {"line": "Ru 3d5/2", "atom": "Ru3", "which_is": "surface Ru bonded to 9 Ru, and to Cl of the species", "atoms_like_it_with_itself": 1, "bond_lengths_ang": {"Ru": "2.56 to 2.74", "species Cl": [2.44]}, "height_over_the_clean_face's_outermost_heavy_atom_ang": -1.2, "binding_energy_eV": {"r²SCAN": 279.54, "RPBE": 279.58, "PBEsol": 279.61}, "shifts": [{"from": "the substrate's own line", "eV": {"r²SCAN": -0.45, "RPBE": -0.41, "PBEsol": -0.39}, "initial-state_part_in_r²SCAN_eV": -0.37, "final-state_part_in_r²SCAN_eV": -0.08}], "in_r²SCAN": {"bader_charge_without_and_with_the_hole_e": [0.11, -0.18], "correction_for_the_hole's_images_already_included_eV": 0.0}}], "agreement_of_the_functionals": {"shifts_whose_sign_they_agree_on": 3, "shifts_whose_sign_they_disagree_on": 0, "their_mean_span": "0.12 eV, or 7% of the shifts' mean size"}, "clean_face's_top_atoms'_binding_energies_in_r²SCAN_eV": ["Ru bonded to O and 9 Ru, 1.1 Å deep: 280.10", "Ru bonded to 9 Ru, 1.2 Å deep: 279.49", "Ru bonded to 12 Ru, 3.2 Å deep: 280.20"], "structure": {"about": "In Å, with z along the outward normal. The atoms with lines are numbered, and the rest of the species and the slab's nearest atoms follow.", "cell_ang": [[10.788, 0.0, 0.0], [-5.394, 9.343, 0.0], [0.0, 0.0, 19.0]], "atoms": ["Cl1 0.00 0.00 0.00", "Ru2 5.20 1.62 -1.94", "Ru3 1.17 -0.69 -2.03", "Cl 3.90 0.87 0.02", "O 6.65 2.46 -0.82", "Ru 3.89 -0.64 -1.94", "Ru 2.61 1.63 -1.96", "Ru -1.52 -0.62 -1.90", "Ru -0.23 1.62 -1.91", "Ru 1.20 -2.27 -4.04", "Ru -0.18 0.11 -4.06", "Ru 2.57 0.10 -4.04", "Ru 5.22 0.11 -4.04", "Ru 3.90 2.41 -4.05", "Ru 6.60 2.42 -4.08", "Ru -0.07 -3.09 -1.97", "Ru 2.46 -3.07 -1.96", "Ru 6.61 -0.70 -2.05", "Ru 3.89 4.01 -2.06", "Ru 8.01 1.61 -1.98", "Ru 6.60 4.08 -1.96", "O -1.53 -2.36 -0.83", "O 1.21 2.54 -0.85", "O 3.89 -2.31 -0.82"]}, "run_times": ["the ground state of a slab in VASP, in PBEsol and then RPBE and then r²SCAN (70 atoms): 1,488 s on 16 vCPUs (AMD EPYC).", "a core hole of a slab in VASP, in PBEsol and then RPBE and then r²SCAN, 3 runs (70 atoms): 1,002 to 2,147 s each on 16 vCPUs (AMD EPYC, Intel Xeon)."]}